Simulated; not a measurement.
{"formula": "C", "space_group": "Fd-3m", "property": "an insulator's gap by GW with its levels iterated, and r²SCAN's screening held", "method": {"name": "evGW₀, starting from the crystal as relaxed in r²SCAN", "program": "VASP 6.6.1; our DFT code", "as_run": ["evGW₀, by VASP on top of our DFT code's G₀W₀, on the structure that r²SCAN relaxed in our DFT code, without spin–orbit coupling or phonons. The levels in G are iterated, while the orbitals and the screening stay r²SCAN's."], "by_quantity": ["band gap, least direct gap: evGW₀"], "in_general": "The quasiparticle levels are put back into the Green's function until they reproduce themselves, while the orbitals and the screening stay r²SCAN's. That suits s and p semiconductors, and fails where r²SCAN's bands are poor. Spin–orbit coupling and phonons are left out. On nine simple solids it missed measured gaps, with phonons' effect removed, by 0.1 eV on average and 0.4 at worst. Our DFT code calculates the first step and VASP the further cycles. Our own scripts extrapolate the first step in plane waves and k-points, add the cycles' change, and interpolate onto denser bands."}, "notes": ["evGW₀, by VASP on top of our DFT code's G₀W₀, on the structure that r²SCAN relaxed in our DFT code, without spin–orbit coupling or phonons. The levels in G are iterated, while the orbitals and the screening stay r²SCAN's.", "Convergence: the first step is our DFT code's, extrapolated in its k-mesh and basis. What the cycles add to it is VASP's, on 216 k-points with the screening cut off at 100 eV. The numerical error is about ±0.09 eV, its largest part from the first step's extrapolations."], "structure": {"origin_choice": 2, "cell": {"a": 3.56}, "sites": [["C", "8a", 0.125, 0.125, 0.125]], "relaxed_in": "r²SCAN", "starting_structure": "a measured one from the Crystallography Open Database"}, "values": {"band_gap_by_evGW₀_in_eV": 5.88, "least_direct_gap_by_evGW₀_in_eV": 7.76}, "notes_on_the_results": {"notes": ["Band gap by evGW₀: 5.88 eV, indirect, from Γ to a point near k = (0.75, 0, 0). The least direct gap is 7.76 eV, at Γ. Here k is in the reciprocal axes of the conventional cell.", "Between the two edge states r²SCAN gives a gap of 4.37 eV, one step of GW from it gives 5.76 and evGW₀ gives 5.88.", "One step keeps only the share Z of the correction, 0.84 at the top and 0.85 at the bottom, and iterating the levels restores part of the rest."], "on_the_method": {"caveats": ["The numerical error is about ±0.09 eV, its largest part from the first step's extrapolations."], "uncertainty_of_the_calculation": {"band gap": "0.09 eV"}}}, "run_times": {"this_calculation": ["Our DFT code, G₀W₀@r²SCAN quasiparticle energies with their ground state, 6 runs (2 atoms): from 1 s (3×3×3 k-mesh, 30 bands, 100 eV screening cutoff) to 11 s (3×3×3 k-mesh, 381 bands, 600 eV screening cutoff) on 4 vCPUs (Intel Xeon), summing to 37 s.", "Our DFT code, r²SCAN single point with band energies (2 atoms, 9×9×9 k-mesh, bands at 12 k-points): 1 s on 4 vCPUs (Intel Xeon)."]}}